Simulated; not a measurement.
{"formula": "SrGaSiH", "space_group": "P3m1", "property": "Bader charges", "method": {"name": "r²SCAN, with Bader's analysis of the density", "program": "our DFT code", "known_error": "In our tests on over 100 crystals, our DFT code's and VASP's mean charges of an element differed by 0.01 e in the median, and by about 0.3 e at most, in perchlorates, where our DFT code's match a calculation with all the electrons."}, "notes": ["A Bader charge is not an oxidation state: in a salt it's usually smaller, and in an alloy it also counts how the atoms share the space.", "Our own script averages the atoms' charges, and gives any maximum of the density on a bond between two like atoms of a non-metal or metalloid to those atoms."], "structure": {"cell": {"a": 4.164, "c": 4.987}, "sites": [["Sr", "1a", 0, 0, 0], ["Ga", "1b", "1/3", "2/3", 0.4499], ["Si", "1c", "2/3", "1/3", 0.5525], ["H", "1b", "1/3", "2/3", 0.1006]], "relaxed_in": "r²SCAN", "starting_structure": "a calculated one from the Materials Project"}, "values": {"mean_charges_e": {"Sr": 1.42, "Ga": 0.15, "Si": -0.96, "H": -0.61}, "mean_basin_volumes_Å3": {"Sr": 18.9, "Ga": 18.4, "Si": 28.9, "H": 8.7}}, "ground_state": {"method": "r²SCAN", "program": "our DFT code", "energy_above_hull_meV_per_atom": 0, "magnetic_order": "none"}, "notes_on_the_results": {"notes": ["The remaining notes are on the crystal's structure and ground state.", "At its size, the gap in r²SCAN is typically 20 to 40% too narrow, by our tests, and can be under half the real one."]}, "run_times": {"this_property": ["Our DFT code, r²SCAN single point with Bader charges (4 atoms, 486 k-points): 4 s on 4 vCPUs (Intel Xeon)."]}}